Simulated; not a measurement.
{"formula": "GeAsSe", "space_group": "Pnna", "property": "point defect", "of": {"defect": "Ge vacancy", "site": ["Ge", "4c", 0.25, 0, 0.2343]}, "method": {"name": "HSE06 supercell at one k-point, with the atoms relaxed from where r²SCAN+rVV10 left them after a search in PBEsol, and corrected for its size, with r²SCAN+rVV10's changes of energy in a larger supercell of 96 atoms", "program": "VASP 6.6.1, with our DFT code for the band gap and the permittivities, and pydefect 0.10.1 for the correction", "known_error": "This sort of defect wasn't checked systematically, but donors' levels deeper than 0.1 eV were 0.3 eV from measured ones on average, and anion vacancies' 0.5 eV; those tests had no larger supercell and no relaxation in the hybrid."}, "notes": ["The remaining notes are on the crystal's structure and ground state.", "The gap in r²SCAN+rVV10 is typically 20 to 30% too narrow, by our tests."], "caution": "Some of these results are doubtful; see the notes after them.", "values": {"host_band_gap_eV": 2.31, "stable_charges": [1, 0, -1, -2], "further_charges_may_be_stable": true, "transition_levels": [{"charges": "+1/0", "above_valence_band_eV": 0.73, "below_conduction_band_eV": 1.57}, {"charges": "0/-1", "above_valence_band_eV": 1.0, "below_conduction_band_eV": 1.3}, {"charges": "-1/-2", "above_valence_band_eV": 1.81, "below_conduction_band_eV": 0.5}], "capture_of_a_carrier": {"charge_before": 0, "captures": "electron", "zero_phonon_line_eV": 1.3, "relaxation_energy_eV": 1.07, "mean_phonon_energy_meV": null, "huang_rhys_factor": null, "classical_barrier_to_nonradiative_capture_eV": null, "emission_peak_if_radiative_eV": null, "emission_width_at_300_K_eV": null}}, "structure": {"cell": {"a": 5.085, "b": 10.188, "c": 11.907}, "sites": [["Ge", "4c", 0.25, 0, 0.2343], ["Ge", "4d", 0.7052, 0.25, 0.25], ["As", "8e", 0.0785, 0.5855, 0.8688], ["Se", "8e", 0.0716, 0.6566, 0.39]], "relaxed_in": "r²SCAN+rVV10", "starting_structure": "a measured one from the Crystallography Open Database"}, "ground_state": {"method": "r²SCAN+rVV10", "program": "our DFT code", "energy_above_hull_meV_per_atom": 0, "magnetic_order": "none"}, "notes_on_the_results": {"notes": ["Charges from +2 to −2 were calculated, in a supercell of 48 atoms whose images lie 10.2 Å apart. There, at one mean-value k-point, away from Γ, VASP relaxed 39 defect structures with PBEsol, and then, with r²SCAN+rVV10, the best at each charge that the defect held. A relaxation stops, often at its first step in the second functional, once it is predicted to gain under 4 meV more in the first or 8 meV in the second, and that gain is counted. One that runs out of steps may have up to 50 meV left. The size correction (after Kumagai and Oba) uses a static permittivity of 7.4 to 12.9 by axis. Each of two sites of Ge had its own search through the charges. The numbers here are for the site Ge1, on which the defect costs least in r²SCAN+rVV10, to within 0.1 eV, in mid-gap.", "VASP then relaxed the perfect cell and five of the defect's structures in HSE06, on the same lattice but without dispersion forces. The perfect cell's atoms moved by up to 0.03 Å, which gained 0.04 eV, and the defect's structures were given the same moves beforehand. The valence-band top is the perfect cell's highest level, moved by r²SCAN's step from its k-point to the true top. The gap of 2.31 eV is HSE06's by our DFT code on r²SCAN's structure, plus the 0.04 eV by which relaxing widened it at the cell's k-point.", "With r²SCAN+rVV10, VASP also relaxed the states that are stable or nearly so in a larger supercell, of 96 atoms whose images lie 14.4 Å apart, and corrected them likewise. That changed their energies by −0.05 eV at +2, +0.06 eV at +1, −0.04 eV at 0, −0.07 eV at −1 and −0.02 eV at −2. HSE06 wasn't run in that cell, and its energies at those charges are given the same changes. A still larger cell might move a level by up to as much again, either way.", "As the Fermi level rises through the gap, the defect's charge seems to go from +1 to 0, then −1, then −2. (+1/0) lies 0.73 eV above the valence-band top and 1.57 eV below the conduction-band bottom. (0/−1) lies 1.00 eV above the valence-band top and 1.30 eV below the conduction-band bottom. (−1/−2) lies 1.81 eV above the valence-band top and 0.50 eV below the conduction-band bottom.", "Counting from the valence-band top, the study from r²SCAN+rVV10's energies, in HSE06's gap of 2.27 eV on r²SCAN's structure, has (+1/0) at 0.63 eV; (0/−1) at 0.84 eV; (−1/−2) at 1.63 eV.", "At a charge of 0, one Se atom nearby moves 1.5 Å towards the site, and then has 2 As at 2.46 to 2.54 Å and 1 Ge at 2.59 Å. At a charge of −1, with one unpaired electron and 55% of the atoms' spin on one As, one As atom nearby moves 2.2 Å, into the empty site, and then has 2 Se at 2.39 Å and 1 As at 2.53 Å. At a charge of +1, with one unpaired electron and 46% of the atoms' spin on one Ge, one Se atom nearby moves 2.1 Å, into the empty site, and then has 1 Se at 2.32 Å and 2 As at 2.50 to 2.53 Å. At a charge of −2, one As atom nearby moves 2.0 Å, into the empty site, and then has 2 Se at 2.39 to 2.43 Å and 1 As at 2.63 Å.", "At a charge of +2 it can rearrange, but the best such structure that was found misses being stable by 0.15 eV where it comes nearest: one Se atom nearby moves 1.4 Å towards the site, and then has 1 Se at 2.32 Å and 1 As at 2.50 Å, while one other Se atom moves 1.4 Å towards the site.", "The defect's own relaxation in HSE06 gained 0.04 eV at +2, 0.03 eV at +1, 0.03 eV at 0, 0.03 eV at −1 and 0.03 eV at −2.", "At a charge of 0 the defect can capture an electron from the conduction-band bottom, which frees 1.30 eV. The atoms then rearrange, by 23.4 amu^½ Å in mass-weighted distance, and give 1.07 eV to phonons, so the emission peaks at 0.23 eV. Of that relaxation, 0.03 eV is the correction for the cell's size, mostly for the ions' polarisation beyond it. The motion and its forces are only those within the cell. An atom moves by 1.5 Å or more, so that distance is too long if a like site lies nearer. By the forces that set off that motion, the phonons' mean energy is 9 meV, and so the Huang–Rhys factor is 123. That makes the band 0.23 eV wide at half its height in the cold, and 0.56 eV at 300 K. The two states' parabolas cross 0.01 eV up, which is the classical barrier to capture without light. Any error in HSE06's gap passes into these energies. One pair of parabolas doesn't describe so long a move, so the phonons' energy, the Huang–Rhys factor and the barrier can't be trusted. By these energies so much of what the capture frees goes to phonons that it would hardly give light, so its peak and width are only for information. In our one test, HSE06 put the emission of C in GaN 0.6 eV too low.", "The levels on the other site are only for information, and are from r²SCAN+rVV10's energies in the first supercell, counted from HSE06's valence-band top. On Ge2 it costs 0.38 eV more in mid-gap, and has (+2/+1) at 0.67 eV; (+1/0) at 0.71 eV; (0/−1) at 1.31 eV; (−1/−2) at 1.50 eV. Another site is within 0.1 eV of the cheapest somewhere in the gap, and its acceptor level may differ from the reported site's by over 0.25 eV, so the real crystal may have both sites' levels.", "At a charge of −1 and −2 it has in effect become As on Ge's site beside a vacancy of As. At a charge of +1 it has in effect become Se on Ge's site beside a vacancy of Se. No barrier to that change was calculated, so a plain vacancy may persist, with other levels. Only the nearest neighbours are listed, so longer bonds may be left out. An element's sites are numbered in the order in which the structure lists them.", "The study in r²SCAN has these doubts, which the hybrid hasn't tested. A separate search, for the crystal's doping limits or its neutral vacancies, which our DFT code relaxed from a learned potential's guesses, found this defect lower without the larger supercell, with a formation energy at the valence-band top of 0.94 eV at a charge of +2 and 1.25 eV at 0, though perhaps on another site. So a stable charge or a level may be missing or wrong here."]}, "run_times": {"this_property": ["Our DFT code, r²SCAN single point (24 atoms, 16 k-points): 13 s on 4 vCPUs (AMD EPYC).", "Our DFT code, r²SCAN single point (24 atoms, 72 k-points): 9 s on 16 vCPUs (AMD EPYC).", "Our DFT code, r²SCAN single point with band energies, 3 runs (24 atoms, 16 k-points): from 11 s (bands at 36 k-points) to 13 s (bands at 52 k-points) on 16 vCPUs (AMD EPYC), summing to 36 s.", "Our DFT code, r²SCAN single point with band energies (24 atoms, 32 k-points, bands at 4 k-points): 28 s on 4 vCPUs (AMD EPYC).", "Our DFT code, HSE06 single point with band energies (24 atoms, 20 k-points, bands at 10 k-points): 6.6 min on 32 vCPUs (AMD EPYC).", "Our DFT code, r²SCAN DFPT Γ-point phonons, permittivity and Born charges with their ground state (24 atoms, 36 k-points, further k-points of its own for the field's response): 2.3 min on 16 vCPUs (AMD EPYC).", "pydefect, finite-size charge corrections, 53 runs: 2 to 3 s each on 4 vCPUs, summing to 2.0 min.", "Its runs, timed or not, include those on the perfect crystal, and the semilocal search for the defect's structures."]}}